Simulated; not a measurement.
{"formula": "Al0.75Mn0.25B2", "space_group": "P6/mmm", "property": "random alloy", "of": {"alloy": "Al1-xMnxB2", "x": 0.25}, "method": {"name": "r²SCAN on a special quasirandom cell of 60 atoms, at 0 K and without the entropy of mixing", "program": "The DFT code, and icet 4.0 for the arrangement", "known_error": "We have no test on such alloys, and in our tests on eight alloys of two metals, the mixing energy missed the measured or fitted one by 17 meV per atom on average, and by 48 in Cu–Au."}, "notes": ["In our tests on metals, r²SCAN made strong magnets' moments 14% too large on average, and gave moments to many that have no magnetic order, which can also shift a mixing energy.", "The distances are means over each shared site's 12 nearest atoms."], "values": {"mixing_energy_meV_per_atom": 16.4, "interaction_parameter_eV_per_shared_site": 0.262, "formation_energy_eV_per_atom": -0.101, "net_spin_moment_μB_per_atom": null, "mean_sizes_of_spin_moments_in_atomic_spheres_μB": {"Mn": 3.22}, "density_g_per_cm3": 3.67, "volume_Å3_per_atom": 8.39, "volume_above_vegards_law_percent": 1.0, "mean_nearest_neighbour_distances_Å": {"Al–B": 2.37, "Mn–B": 2.38}}, "structure": {"cell": {"a": 2.993, "c": 3.245}, "sites": [[{"Al": 0.75, "Mn": 0.25}, "1a", 0, 0, 0], ["B", "2d", "1/3", "2/3", 0.5]], "relaxed_in": "r²SCAN", "starting_structure": "one between the relaxed AlB2 and MnB2, both begun in the structure of AlB2, which is a calculated one from the Materials Project"}, "ground_state": {"method": "r²SCAN", "program": "dft", "energy_above_hull_meV_per_atom": 35}, "notes_on_the_results": {"notes": ["Among measured and predicted phases the hull is of Al23B50 (P-1), Mn3AlB4 (Pmmm) and MnB4 (Pnnm), and lies 19 meV per atom below the end members in this structure, from which the mixing energy is taken.", "The mixing energy takes the end members on the cell's own k-points, and would be 16.4 meV per atom with them on their usual meshes. In our tests on small cells of metals, the k-points left errors of up to 4 meV per atom in the mixing energy.", "The cell's spins were started in the antiferromagnetic order that was found for MnB2. No other start was tried, so a lower state may exist, and a real alloy's spins may be disordered. The mixing energy is taken from each end member's own lowest state, which for AlB2 has no moments.", "The cell's net moment of 0.04 μB per atom doesn't count as a value, since it depends on how this one arrangement shares the atoms between the two directions of spin.", "The structure is the supercell's average, in AlB2's symmetry, and the atoms lie up to 0.12 Å from its sites. A learned potential took the relaxation's first steps, and DFT finished it.", "The formation energy is relative to fcc Al, antiferromagnetic δ-Mn (lower in r²SCAN than its usual form) and α-rhombohedral B."]}, "run_times": {"this_property": ["r²SCAN single point, 3 runs (3 atoms): from 3 s (1,584 k-points, spin-polarised, light settings) to 5 s (448 k-points, spin-polarised) on 4 vCPUs (Intel Xeon), summing to 12 s.", "r²SCAN relaxation, 2 runs (3 atoms): 5 s (1,764 k-points, 5 steps) and 16 s (9,680 k-points, 7 steps) on 4 vCPUs.", "r²SCAN single point with band energies (3 atoms, 2,028 k-points, bands at 580 k-points): 11 s on 4 vCPUs (AMD EPYC 7R43).", "The learned potential PET-OMat, first guess at the structure, which DFT may not use (3 atoms): 9 s on 4 vCPUs (Intel Xeon).", "r²SCAN single point, 19 runs: from 3 s (6 atoms, 864 k-points, spin-polarised, light settings) to 24 s (3 atoms, 4,200 k-points) on 4 vCPUs (AMD EPYC), summing to 2.4 min.", "r²SCAN single point, 2 runs (spin-polarised): 24 s (6 atoms, 2,100 k-points) and 3.0 min (60 atoms, 210 k-points) on 16 vCPUs (AMD EPYC).", "r²SCAN relaxation, 4 runs (spin-polarised): from 6 s (3 atoms, 9×9×9 k-mesh, 2 steps) to 15 s (3 atoms, 1,911 k-points, 9 steps) on 4 vCPUs (AMD EPYC), summing to 44 s.", "r²SCAN relaxation, 4 runs (spin-polarised): from 6 s (6 atoms, 792 k-points, 9 steps) to 1.9 min (60 atoms, 100 k-points, 5 steps) on 16 vCPUs (AMD EPYC), summing to 2.4 min.", "r²SCAN single point with band energies, 2 runs (6 atoms, 2,048 k-points, spin-polarised): 6 s (bands at 330 k-points) and 7 s (bands at 1,046 k-points) on 16 vCPUs (AMD EPYC).", "r²SCAN single point with band energies, 2 runs (6 atoms, 2,048 k-points, spin-polarised): 11 s (bands at 40 k-points) and 12 s (bands at 38 k-points) on 4 vCPUs (AMD EPYC).", "The learned potential PET-OMat, relaxations of the shaken end members, with the choice of their supercell (60 atoms): 36 s on 4 vCPUs (Intel Xeon).", "icet and the learned potential PET-OMat, search for a special quasirandom structure, and its relaxation to start DFT from (60 atoms): 32 s on 4 vCPUs (AMD EPYC).", "Together these used 2.0 vCPU-hours.", "Its runs, timed or not, include those on its pure end members."]}}